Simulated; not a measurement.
{"formula": "In2AsP", "space_group": "I-42d", "property": "point defect", "of": {"defect": "Sn on In's site"}, "method": {"name": "r²SCAN+rVV10 supercell at one k-point, searched from several starting structures in PBEsol, corrected for its size, and set against HSE06's band edges", "program": "VASP 6.6.1, with our DFT code for the band edges and the permittivity, and pydefect 0.10.1 for the correction", "known_error": "Twenty donors' levels were 0.15 eV from measured ones on average, but the seven deeper than 0.1 eV were 0.4 off and the worst 1.4; formation energies were 0.5 eV off for Schottky and Frenkel pairs, nearly all in halides, and a like calculation of neutral oxygen vacancies was 0.8 eV off."}, "notes": ["Charges from +1 to −1 were calculated, in a supercell of 48 atoms whose images lie 11.2 Å apart. There, at one mean-value k-point, away from Γ, VASP relaxed nine defect structures with PBEsol, and then, with r²SCAN+rVV10, the best at each charge that the defect held. A relaxation stops, often at its first step in the second functional, once it is predicted to gain under 4 meV more in the first or 8 meV in the second, and that gain is counted. One that runs out of steps may have up to 50 meV left. The size correction (after Kumagai and Oba) uses a static permittivity of 13.9.", "A DX centre isn't ruled out, since the search has missed that deep state of charge −1 in other such donors. Only the nearest neighbours are listed, so longer bonds may be left out."], "caution": "Some of these results are doubtful; see the notes after them.", "values": {"host_band_gap_eV": 0.91, "stable_charges": [1, 0], "transition_levels": [{"charges": "+1/0", "above_valence_band_eV": 0.9, "below_conduction_band_eV": 0.01, "kind": "shallow donor"}], "formation_energy_with_fermi_level_at_valence_band_top_eV": {"+1": -0.59, "0": 0.31}, "formation_energy_with_fermi_level_in_mid_gap_eV": -0.14, "growth_for_these_energies": {"favours_the_defect": "most", "chemical_potentials_from_elements_at_0_K_eV": {"Sn": -0.07, "In": -0.62}, "in_equilibrium_with": ["solid InP from the Materials Project", "solid SnAs from the Materials Project"]}}, "structure": {"cell": {"a": 5.984, "c": 11.958}, "sites": [["In", "8d", 0.2606, 0.25, 0.125], ["As", "4a", 0, 0, 0], ["P", "4b", 0, 0, 0.5]], "relaxed_in": "r²SCAN+rVV10", "starting_structure": "a calculated one from the Alexandria database"}, "ground_state": {"method": "r²SCAN+rVV10", "program": "our DFT code", "energy_above_hull_meV_per_atom": 2, "magnetic_order": "none"}, "notes_on_the_results": {"notes": ["Aligned by the mean electrostatic potential, HSE06's valence-band top lies 0.18 eV below r²SCAN+rVV10's, and its conduction-band bottom 0.14 eV above r²SCAN+rVV10's, whose gap is 0.59 eV with the supercell's settings. Unless it is said below, a deep level stays put while those edges move, so its depth changes by that edge's shift.", "The level (+1/0) is shallow: no deeper state of its electron was found by a search that began in PBEsol, and a hydrogen-like model with a calculated band mass of 0.069 free-electron masses binds it by under 0.01 eV.", "At a charge of +1, it has 2 P at 2.53 Å and 2 As at 2.62 Å, where In had 2 P at 2.55 Å and 2 As at 2.63 Å.", "These energies put the crystal 2 meV per atom above its competing phases of other formulas, which is within the functional's error, so it is taken as level with them, which narrows the chemical potentials' range or fixes them.", "With the Fermi level at the valence-band top, the formation energy is 2.71 eV at a charge of −1. By these runs that charge is never stable, and in a larger cell the defect may not keep it.", "With the Fermi level less than 0.59 eV above the valence-band top its energy is below zero, so it would form until it had pushed the Fermi level back.", "The remaining notes are on the crystal's structure and ground state.", "At its size, the gap in r²SCAN+rVV10 is typically 20 to 40% too narrow, by our tests, and can be under half the real one."]}, "run_times": {"this_property": ["Our DFT code, r²SCAN single point, 2 runs (8 atoms): 8 s (75 k-points) and 11 s (200 k-points) on 4 vCPUs (AMD EPYC).", "Our DFT code, r²SCAN single point with band energies, 3 runs (8 atoms): from 8 s (147 k-points, bands at 3 k-points) to 22 s (147 k-points, bands at 70 k-points) on 4 vCPUs (AMD EPYC), summing to 42 s.", "Our DFT code, HSE06 single point (8 atoms, 75 k-points): 27 s on 16 vCPUs (AMD EPYC).", "Our DFT code, r²SCAN DFPT Γ-point phonons, permittivity and Born charges with their ground state (8 atoms, 200 k-points, further k-points of its own for the field's response): 44 s on 16 vCPUs (AMD EPYC).", "pydefect, finite-size charge corrections, 9 runs: 2 to 4 s each on 4 vCPUs, summing to 24 s.", "Its runs, timed or not, include those on the perfect crystal, and any on an element, but not those behind its hull of competing phases."]}}